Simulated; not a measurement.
{"formula": "Pb2NbO2(SeO3)2Cl", "space_group": "P2_1", "property": "relaxed structure and ground state", "method": {"name": "MS2", "program": "VASP 6.6.1", "in_general": "The crystal is relaxed with density functional theory in VASP, a plane-wave PAW code, using MS2, a meta-GGA functional, with spin. DFT starts from a learned potential's guess (PET-MAD or PET-OMat) where that lies near the starting structure, and from the starting structure too where the guess goes far. A few collinear magnetic orders are tried wherever a moment survives, and the relaxation keeps the starting symmetry unless such an order lowers it. All this is at 0 K, for perfectly ordered crystals, without zero-point energy, spin–orbit coupling, a Hubbard U or long-range dispersion forces. VASP gives the energies, forces and stresses, and our own optimiser moves the atoms and the cell, with the stress corrected for the finite cutoff. In our tests, runs on one structure settled in states up to 0.17 eV per atom apart, and volumes were up to 8% too small.", "caveats": ["Spin–orbit coupling, which is left out, may narrow this gap. In our tests on 186 insulators with lead, pooled over methods from PBE and r²SCAN to hybrids and G₀W₀, it took 0.3 eV off the gap in the median, and up to 1.4."]}, "values": {"volume_Å3_per_atom": 16.69, "density_g_per_cm3": 5.89, "formation_energy_eV_per_atom": -1.46, "band_gap_eV": 2.61, "least_direct_gap_eV": 2.74, "magnetic_order": "none"}, "structure": {"cell": {"a": 8.661, "b": 5.415, "c": 10.785, "beta": 112.45}, "sites": [["Pb", "2a", 0.1822, 0, 0.2028], ["Pb", "2a", 0.3134, 0.4523, 0.52], ["Nb", "2a", 0.3425, 0.4481, 0.93], ["Se", "2a", 0.1157, 0.9483, 0.7935], ["Se", "2a", 0.4827, 0.4432, 0.2711], ["Cl", "2a", 0.1471, 0.9321, 0.4544], ["O", "2a", 0.0916, 0.3998, 0.2663], ["O", "2a", 0.1253, 0.2226, 0.8794], ["O", "2a", 0.177, 0.7364, 0.9255], ["O", "2a", 0.3172, 0.3769, 0.1255], ["O", "2a", 0.3286, 0.5119, 0.7646], ["O", "2a", 0.4198, 0.6979, 0.3331], ["O", "2a", 0.437, 0.2193, 0.3681], ["O", "2a", 0.4686, 0.1409, 0.9608]], "relaxed_in": "MS2", "starting_structure": "a measured one from the Crystallography Open Database", "before_relaxation": {"space_group": "P2_1", "cell": {"a": 8.511, "b": 5.415, "c": 10.73, "beta": 111.75}, "sites": [["Pb", "2a", 0.1832, 0, 0.1984], ["Pb", "2a", 0.3039, 0.458, 0.5168], ["Nb", "2a", 0.341, 0.4547, 0.9334], ["Se", "2a", 0.1165, 0.9561, 0.7982], ["Se", "2a", 0.4852, 0.449, 0.2735], ["Cl", "2a", 0.1339, 0.9346, 0.4528], ["O", "2a", 0.0914, 0.4043, 0.267], ["O", "2a", 0.1236, 0.2253, 0.8846], ["O", "2a", 0.174, 0.7423, 0.9293], ["O", "2a", 0.3194, 0.3875, 0.1291], ["O", "2a", 0.3281, 0.5164, 0.7678], ["O", "2a", 0.4209, 0.701, 0.3358], ["O", "2a", 0.44, 0.2256, 0.3682], ["O", "2a", 0.4679, 0.1475, 0.9633]]}}, "measured": ["Measured at an unlisted temperature: a = 8.511 Å, b = 5.415 Å, c = 10.730 Å and β = 111.75° (Cao et al., Chemical Communications, 2013; COD 7109946). The relaxed volume is 1.8% larger. In the measured cell, the relaxed fractional coordinates put every atom within 0.11 Å of its measured place."], "notes_on_the_results": {"notes": ["Relaxed Pb₂NbO₂(SeO₃)₂Cl: space group P2_1, 28 atoms in the primitive cell, 16.69 Å³ per atom, 5.89 g/cm³", "Neighbours: Pb1 has 5 O at 2.49 to 2.89 Å and 1 Cl at 2.87 Å [1 more O at 3.15 Å]. Pb2 has 6 O at 2.50 to 2.85 Å and 2 Cl at 2.92 and 3.12 Å. Nb has 6 O at 1.78 to 2.24 Å [NbO₆ octahedron, uneven bonds, angles 75 to 103°]. Se1 and Se2 have 3 O at 1.68 to 1.75 Å [SeO₃ trigonal pyramid]. Cl has 3 Pb (1 at 2.87, 1 at 2.92 and 1 at 3.12 Å). O1 has 1 Se at 1.68 Å and 2 Pb at 2.49 and 2.69 Å. O2 and O4 have 1 Se at 1.71 to 1.74 Å, 1 Nb at 2.13 to 2.24 Å (Se–O–Nb 119°) and 1 Pb at 2.64 to 2.89 Å. O3 has 1 Se at 1.75 Å and 1 Nb at 2.11 Å (Se–O–Nb 120°). O5 has 1 Nb at 1.78 Å and 1 Pb at 2.61 Å (Nb–O–Pb 162°). O6 and O7 have 1 Se at 1.71 to 1.74 Å and 3 Pb at 2.50 to 2.85 Å. O8 has 2 Nb at 1.92 and 1.95 Å (149° apart). The shortest Nb–Nb distance is 3.73 Å.", "Formation energy: −1.460 eV per atom, from fcc Pb (space group Fm-3m), bcc Nb (space group Im-3m), trigonal Se (space group P3_121), Cl₂ molecules and O₂ molecules.", "Magnetism: no moments survive from a start with parallel spins.", "Band gap (MS2): 2.61 eV, indirect, from a point near k = (0.02, 0.41, 0.48) to Γ. The least direct gap is 2.74 eV, at the zone-boundary point k = (0, 0, 0.5). Spin–orbit coupling, which is left out, may narrow this gap. In our tests on 186 insulators with lead, pooled over methods from PBE and r²SCAN to hybrids and G₀W₀, it took 0.3 eV off the gap in the median, and up to 1.4. Here k is in the reciprocal axes of the conventional cell."]}, "run_times": {"this_calculation": ["The learned potential PET-MAD, first guess at the structure, which DFT may not use (28 atoms): 14 s on 4 vCPUs (AMD EPYC).", "VASP, MS2 single point (28 atoms, 12 k-points, spin-polarised, light settings): 12 min on 4 vCPUs (AMD EPYC).", "VASP, MS2 single point (28 atoms, 50 k-points): 7.7 min on 16 vCPUs (AMD EPYC).", "The learned potential PET-OMat, finite-difference Hessian to precondition DFT's relaxation (28 atoms): 13 s on 4 vCPUs (AMD EPYC).", "VASP, MS2 relaxation (28 atoms, 12 k-points, 7 steps): 19 min on 16 vCPUs (AMD EPYC).", "VASP, MS2 single point with band energies (28 atoms, 24 k-points, bands at 98 k-points): 23 min on 16 vCPUs (Intel Xeon).", "Together these used 14 vCPU-hours."]}}